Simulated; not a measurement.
{"formula": "ScTi2Al2", "space_group": "P4/mbm", "property": "magnetic ground state among collinear orders", "method": {"name": "r²SCAN", "program": "dft", "known_error": "On metals with no moment on V to Ni or in an f shell in our tests, it told rightly whether a magnet has a net moment or is an antiferromagnet in 4 of 7, gave moments to 7 of 18 that have no magnetic order, and made weak magnets' moments several times too large. Its competing phases and elements may have used any of our builds. Put on one zero, their energies agreed within 0.13 meV per atom in nine of ten, but about one magnetic run in fifty ended in another state."}, "notes": ["The moments are spins alone, and a site's is that within a sphere whose radius is about 0.4 of its atom's shortest bond.", "r²SCAN can give a metal moments that are too large, or that the real one lacks, and can choose the wrong order."], "caution": "Some of these results are doubtful; see the notes after them.", "structure": {"cell": {"a": 7.489, "c": 3.261}, "sites": [["Sc", "2a", 0, 0, 0], ["Ti", "4h", 0.1728, 0.6728, 0.5], ["Al", "4g", 0.3753, 0.8753, 0]], "relaxed_in": "r²SCAN", "starting_structure": "a calculated one from the Alexandria database"}, "values": {"magnetic_order": "antiferromagnetic", "kind_of_order_is_decided_in_this_method": true, "net_moment_μB_per_formula_unit": 0.0, "site_moments_μB": {"Ti": [1.02, -1.02]}, "list_of_orders": [{"order": "the ground state's order (spins opposed in all of the Ti–Ti pairs at 3.26 Å, none at 3.66 Å and all at 3.92 Å)", "energy_meV_per_magnetic_atom": -40}, {"order": "spins opposed in all of the Ti–Ti pairs at 3.26 Å, all at 3.66 Å and half at 3.92 Å (0.8 μB on Ti)", "energy_meV_per_magnetic_atom": -27}, {"order": "spins opposed in none of the Ti–Ti pairs at 3.26 Å, none at 3.66 Å and all at 3.92 Å (0.4 μB on Ti)", "energy_meV_per_magnetic_atom": -4.6}, {"order": "parallel spins (0.2 μB on Sc and 0.3 μB on Ti)", "energy_meV_per_magnetic_atom": 0}]}, "ground_state": {"method": "r²SCAN", "program": "dft", "energy_above_hull_meV_per_atom": 76}, "notes_on_the_results": {"notes": ["By their coarse meshes of k-points, the list's energies can be several meV off.", "Spins are opposed in all of the Ti–Ti pairs at 3.26 Å and in none at 3.66 Å.", "This is the lowest state found from 16 collinear starts. The list's distances and energies, per Ti, are from rougher runs with fewer k-points, on one structure close to the final one. With the two compared states relaxed and with the full k-points, this state lies 30 meV per Ti below parallel spins."]}}